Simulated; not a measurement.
{"formula": "Rb3KSb2O5", "space_group": "Cm", "property": "spin–orbit splittings at the band edges", "method": {"name": "r²SCAN with spin–orbit coupling", "program": "dft", "known_error": "In our tests on 11 semiconductors with no atom heavier than tellurium, r²SCAN's split-off energies were typically 5% under the measured ones (in Carrier and Wei, arXiv:cond-mat/0403409), while its gaps are usually too narrow, and its spin splittings have had only one test against measurement (Sakano et al., arXiv:1205.3005)."}, "notes": ["The bands, and so the gap, were made self-consistent with spin–orbit coupling, with no atom moved.", "The remaining notes are on the crystal's structure and ground state.", "The gap in r²SCAN is typically 20 to 30% too narrow, by our tests."], "structure": {"cell": {"a": 10.092, "b": 6.563, "c": 7.823, "beta": 97.57}, "sites": [["Rb", "2a", 0, 0, 0], ["Rb", "2a", 0.3303, 0, 0.2878], ["Rb", "2a", 0.659, 0, 0.6458], ["K", "2a", 0.6655, 0, 0.1466], ["Sb", "2a", 0.3014, 0, 0.809], ["Sb", "2a", 1.002, 0, 0.4567], ["O", "2a", 0.113, 0, 0.687], ["O", "4b", 0.0792, 0.2254, 0.3504], ["O", "4b", 0.2758, 0.2246, 0.9566]], "relaxed_in": "r²SCAN", "starting_structure": "a calculated one from the Open Quantum Materials Database"}, "values": {"r²SCAN_gap_without_the_coupling_eV": 3.34, "r²SCAN_gap_with_the_coupling_eV": 3.33, "valence_top_at": "Γ", "conduction_bottom_at": "Γ", "valence_spin_splitting_meV": 0, "valence_spin_splitting_coefficient_α_eV_Å": "under 0.05", "conduction_spin_splitting_meV": 0, "conduction_spin_splitting_coefficient_α_eV_Å": "under 0.05"}, "ground_state": {"method": "r²SCAN", "program": "dft", "energy_above_hull_meV_per_atom": 13, "magnetic_order": "none"}, "notes_on_the_results": {"notes": ["Without the coupling, neither edge is a threefold level that lies clear of the other bands, so no split-off energy is given.", "Spins at the valence edge: the band's two branches lie within 1 meV of each other. Near Γ they have no splitting that is linear in k, or one with a coefficient under 0.05 eV Å. The fit gives about 0.017, which is too small to be resolved here.", "Spins at the conduction edge: the band's two branches lie within 1 meV of each other. Near Γ they have no splitting that is linear in k, or one with a coefficient under 0.05 eV Å. The fit gives about 0.036, which is too small to be resolved here."]}, "run_times": {"this_property": ["r²SCAN+SOC single point with band energies (11 atoms, 36 k-points, with a search for the band edges over many further k-points): 27 s on 16 vCPUs (AMD EPYC)."]}}